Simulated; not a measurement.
{"formula": "Er5NiPb3", "space_group": "P6_3/mcm", "property": "Bader charges", "method": {"name": "r²SCAN, with Bader's analysis of the density", "program": "our DFT code", "known_error": "In our tests on ten compounds of lanthanides with 4f in the core, our DFT code's charge on the lanthanide was 0.03 to 0.08 e higher than VASP's, and no other element's differed by more."}, "notes": ["Sites are numbered by element in the order of the structure's list, and are given only where an element's atoms differ by 0.05 e or more.", "A Bader charge is not an oxidation state: in a salt it's usually smaller, and in an alloy it also counts how the atoms share the space.", "Our own script averages the atoms' charges, and gives any maximum of the density on a bond between two like atoms of a non-metal or metalloid to those atoms.", "Electrons between the atoms, as in an electride, count as an atom's unless the density has a maximum there.", "The values leave out spin–orbit coupling.", "The remaining notes are on the crystal's structure and ground state.", "Er is calculated as trivalent, with its 4f electrons held in the core, so their moment and levels are left out. Its PAW file is pslibrary's, regenerated with an added f projector that was set by agreement with VASP.", "The ground state's values with spin–orbit coupling are our DFT code's without it, plus the changes that VASP finds in r²SCAN, since our DFT code can't add it with our PAW files that hold 4f electrons in the core."], "values": {"mean_charges_e": {"Er": 1.43, "Ni": -1.59, "Pb": -1.85}, "charges_of_unlike_sites_e": {"Er1": 1.36, "Er2": 1.48}, "mean_basin_volumes_Å3": {"Er": 18.4, "Ni": 22.9, "Pb": 39.4}}, "structure": {"cell": {"a": 9.007, "c": 6.637}, "sites": [["Er", "4d", "1/3", "2/3", 0], ["Er", "6g", 0.236, 0, 0.25], ["Ni", "2b", 0, 0, 0], ["Pb", "6g", 0.5997, 0, 0.25]], "relaxed_in": "r²SCAN", "starting_structure": "a calculated one from the Materials Project"}, "ground_state": {"method": "r²SCAN", "program": "our DFT code", "energy_above_hull_meV_per_atom": 11, "magnetic_order_without_4f_moments": "none"}, "run_times": {"this_property": ["Our DFT code, r²SCAN single point with Bader charges (18 atoms, 288 k-points): 27 s on 16 vCPUs (AMD EPYC)."]}}